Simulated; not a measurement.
{"formula": "LiMnF4·H2O", "space_group": "Pnma", "property": "effective masses", "method": {"name": "r²SCAN+U without spin–orbit coupling or phonons, as the bare bands' conductivity masses, averaged over each edge's carriers at 300 K", "program": "The DFT code and BoltzTraP2 26.3.1"}, "notes": ["A carrier's mass is the harmonic mean over directions.", "The distance to the next band is the least at one k-point, among the states within 0.1 eV of the edge.", "A density-of-states mass is that of one band with both spins which would hold as many carriers.", "The moments are held in their order, which a real crystal may have lost at 300 K. Another order, even of nearly the same energy, can halve or double a heavy mass.", "These masses can depend strongly on the U, and with the same U two codes differed by a quarter in one of our tests. Real carriers in such a crystal may hop as small polarons, which are left out.", "Coordinates of k are in the reciprocal axes of the conventional cell.", "The remaining notes are on the crystal's structure and ground state.", "In our tests on five chlorides and bromides, the gap in r²SCAN with a U was up to 1.5 eV too narrow. We have tested no fluoride, whose gap may be several eV too narrow.", "r²SCAN+U can choose the wrong magnetic order, or give one to a crystal that really has none."], "caution": "Some of these results are doubtful; see the notes after them.", "structure": {"cell": {"a": 5.321, "b": 12.256, "c": 5.422}, "sites": [["Li", "4c", 0.2084, 0.25, 0.2694], ["Mn", "4a", 0, 0, 0], ["O", "4c", 0.4503, 0.25, 0.9565], ["H", "8d", 0.1029, 0.6864, 0.3642], ["F", "8d", 0.0364, 0.6407, 0.8885], ["F", "8d", 0.2198, 0.544, 0.3163]], "relaxed_in": "r²SCAN+U (U = 1.7 eV on Mn)", "starting_structure": "a calculated one from the Materials Project"}, "values": {"electron_mass_mₑ": 4.3, "electron_masses_by_direction_mₑ": {"along b": 2.8, "along c": 5.9, "along a": 6.1}, "electron_density_of_states_mass_mₑ": 8.4, "effective_density_of_conduction_states_at_300_K_per_cm3": 6.1e+20, "conduction_bottom_at": "near k = (0.21, 0, 0.24)", "distance_to_the_next_conduction_band_of_its_spin_eV": 0.0, "distance_to_the_conduction_bottom_of_the_other_spin_eV": 1.89, "hole_mass_mₑ": 4.1, "hole_masses_by_direction_mₑ": {"along a": 3.1, "along c": 3.3, "along b": 9.5}, "hole_density_of_states_mass_mₑ": 2.9, "effective_density_of_valence_states_at_300_K_per_cm3": 1.2e+20, "valence_top_at": "Γ", "distance_to_the_next_valence_band_of_its_spin_eV": 0.0, "distance_to_the_valence_top_of_the_other_spin_eV": 1.4}, "ground_state": {"method": "r²SCAN+U", "program": "dft", "energy_above_hull_meV_per_atom": 0, "magnetic_order": "ferromagnetic", "kind_of_order_is_decided_in_this_method": false}, "notes_on_the_results": {"notes": ["HSE06 puts the conduction bottom near k = (0, 0, 0.33), so the electrons' masses may differ from these.", "The gap of these bands, 1.95 eV, is well under HSE06's, 3.70, but HSE06 can overstate the gaps of such compounds, so either may be the nearer.", "The remaining notes are on the crystal's structure and ground state.", "The magnetic order is undecided, since the lowest states are too close to rank with confidence.", "The gap depends on the order: in r²SCAN+U and on the same k-points, another state, with opposed spins and no net moment, has a gap that is 0.06 eV wider."], "on_the_method": {"known_error": "We have no test on magnets or on bands as narrow as its electrons' and holes', whose masses depend strongly on the functional and the U, and whose real carriers often hop as small polarons."}}, "run_times": {"this_property": ["r²SCAN+U single point with band energies, 6 runs (36 atoms, 100 k-points, spin-polarised): from 20 s (bands at 1 k-point) to 1.7 min (bands at 320 k-points) on 16 vCPUs (AMD EPYC), summing to 6.3 min.", "BoltzTraP2, band interpolation and Boltzmann transport (36 atoms, 6 bands, 494 irreducible k-points): 5 s on 4 vCPUs (AMD EPYC).", "Together these used 1.7 vCPU-hours."]}}